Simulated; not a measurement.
{"formula": "Y3BiS6", "space_group": "R-3", "property": "refractive index and optical absorption", "method": {"name": "r²SCAN+rVV10 by independent particles, moved to HSE06's gap, without excitons, local fields, phonons or spin–orbit coupling", "program": "dft", "known_error": "In our tests on 54 crystals with direct gaps over 1.2 eV, it missed the refractive index measured below the gap by 3% on average, while Abbe numbers were about a quarter too high, and absorption near the edge was often only half the measured."}, "notes": ["If p, d or f levels of Bi form a band edge, spin–orbit coupling mixes them, which can brighten a weak or forbidden transition, though not one that parity forbids.", "The onsets share the error of HSE06's gap. In our tests on 56 compounds of Tl, Pb or Bi, HSE06 without spin–orbit coupling missed the measured gap by 0.5 eV on average, and was usually too wide.", "Coordinates of k are in the reciprocal axes of the conventional cell.", "The remaining notes are on the crystal's structure and ground state.", "Without spin–orbit coupling, the gap in r²SCAN+rVV10 of a compound of Pb, Bi or Po can be far wider than the real one, as it is in PbTe and Bi₂Te₃.", "With spin–orbit coupling a gap in r²SCAN+rVV10 is usually too narrow, so it needn't be nearer the real one than the gap without."], "caution": "Some of these results are doubtful; see the notes after them.", "values": {"refractive_index_at_long_wavelengths": 2.55, "electronic_permittivity": 6.53, "refractive_index_at_589_nm": 2.76, "refractive_index_at_589_nm_by_polarisation": {"across c": 2.77, "along c": 2.72}, "birefringence_at_long_wavelengths": 0.04, "birefringence_at_589_nm": 0.051, "abbe_number": 9.4, "onset_of_direct_absorption_at_1_per_μm_eV": 3.09, "onset_above_band_gap_eV": 0.22, "onset_of_direct_absorption_at_10_per_μm_eV": 3.22, "direct_absorption_at_589_nm_per_μm": 0, "efficiency_of_an_ideal_solar_cell_0.5_μm_thick_by_direct_absorption_percent": 3.5}, "structure": {"cell": {"a": 11.461, "c": 13.767}, "sites": [["Y", "18f", 0.0485, 0.2691, 0.2053], ["Bi", "3a", 0, 0, 0], ["Bi", "3b", 0, 0, 0.5], ["S", "18f", 0.0175, 0.2175, 0.3984], ["S", "18f", 0.0308, 0.1927, 0.8688]], "relaxed_in": "r²SCAN+rVV10", "starting_structure": "a calculated one from the Alexandria database"}, "ground_state": {"method": "r²SCAN+rVV10", "program": "dft", "energy_above_hull_meV_per_atom": 66, "magnetic_order": "none"}, "notes_on_the_results": {"notes": ["Every transition is moved up by 0.49 eV, which makes the least direct gap 3.04 eV, as in HSE06. The band gap in HSE06 is 2.86 eV, and without phonons nothing is absorbed between the two.", "The transition across r²SCAN+rVV10's least direct gap, at the zone-boundary point k = (0.5, 0.5, 0), is weak: its Kane energy 2|p|²/m is 0.34 eV, as a mean over polarisations (0.50 across c and 0.03 along c). The first transition at that point whose mean Kane energy is 1 eV or more lies 0.68 eV higher.", "The polarisations' onsets lie close together: their spread, from where one reaches 1 per μm to where all do, is 0.08 eV.", "Up to 10 eV, the mean ε₂, smoothed by 0.1 eV, has a peak of 11 at 4.6 eV.", "Sunlight (AM1.5G) offers 2.6 mA/cm² above the band gap of 2.86 eV, of which a film 500 nm thick on a mirror, with no reflection at its front, absorbs 1.5 by direct transitions. With only the radiative loss of a perfect absorber with that gap, a film's efficiency would be 3.5%.", "Spin–orbit coupling, which is left out, narrows the least direct gap by 0.68 eV, and may move the onsets by as much. The Abbe number would be lower, with the edge so near to blue light. A solar cell's efficiency could be far from this one.", "The remaining notes are on the crystal's structure and ground state.", "Another structure of this formula, one from Alexandria in space group P2_1/m, lies 45 meV per atom below the crystal."]}, "run_times": {"this_property": ["HSE06 single point with band energies (20 atoms, 3×3×3 k-mesh, bands at 3 k-points): 37 s on 16 vCPUs (AMD EPYC).", "r²SCAN+rVV10 single point with independent-particle optics (20 atoms, 32 k-points, 208 bands, k·p interpolation between the k-points): 1.8 min on 4 vCPUs (AMD EPYC).", "r²SCAN+rVV10 single point with independent-particle optics (20 atoms, 32 k-points, 1 k-point for the optics, 71 empty bands): 34 s on 4 vCPUs (AMD EPYC).", "Together these used 19 vCPU-minutes."]}}